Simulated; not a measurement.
{"formula": "Ba2AgCuSe2F2", "space_group": "P-4m2", "property": "piezoelectric response", "method": {"name": "r²SCAN, from the Berry phases and stresses of strained cells, the Born charges and the vibrations at Γ, at 0 K", "program": "dft", "known_error": "In our tests of r²SCAN on three crystals like wurtzite, d₃₃ was 2 to 20% from the measured one, and a soft crystal's coefficients, or those whose electrons' and atoms' parts largely cancel, can be much further off."}, "notes": ["The remaining notes are on the crystal's structure and ground state.", "r²SCAN puts Cu's and Ag's filled d levels too high, so such a compound's gap is typically 0.6 to 1.1 eV too narrow, and can close."], "values": {"largest_longitudinal_e_C_per_m2": null, "largest_longitudinal_d_pC_per_N": null, "largest_shear_d_pC_per_N": null, "size_of_hydrostatic_d_pC_per_N": null, "largest_longitudinal_g_mV_m_per_N": null, "largest_thickness_coupling_k2_percent": null, "largest_shear_thickness_coupling_k2_percent": null, "largest_clamped_film_e31f_C_per_m2": null, "largest_harvesting_figure_GPa": null, "e_C_per_m2": null, "d_pC_per_N": null}, "structure": {"cell": {"a": 4.302, "c": 9.312}, "sites": [["Ag", "1a", 0, 0, 0], ["Ba", "2g", 0, 0.5, 0.3354], ["Cu", "1b", 0.5, 0.5, 0], ["Se", "2g", 0, 0.5, 0.8316], ["F", "1c", 0.5, 0.5, 0.5], ["F", "1d", 0, 0, 0.5]], "relaxed_in": "r²SCAN", "starting_structure": "a calculated one from the Open Quantum Materials Database"}, "ground_state": {"method": "r²SCAN", "program": "dft", "energy_above_hull_meV_per_atom": 27, "magnetic_order": "none"}, "notes_on_the_results": {"notes": ["No reliable coefficients were found. The lowest vibration at Γ has a frequency of 8i cm⁻¹, which is within its error of zero, so the calculation can't tell whether the crystal would distort. That vibration's kinetic energy is 44% Cu, 25% Se, 18% Ag and 12% Ba."]}, "run_times": {"this_property": ["r²SCAN DFPT Γ-point phonons, permittivity and Born charges with their ground state (8 atoms, 100 k-points, further k-points of its own for the field's response): 39 s on 16 vCPUs (AMD EPYC).", "r²SCAN DFPT Γ-point phonons with their ground state (8 atoms, 384 k-points): 50 s on 16 vCPUs (AMD EPYC).", "Together these used 24 vCPU-minutes."]}}